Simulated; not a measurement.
{"formula": "NbF5", "space_group": "Pmc2_1", "property": "relaxed structure and formation energy", "method": {"name": "r²SCAN+rVV10", "program": "dft", "known_error": "On crystals of molecules or chains in our tests, it missed measured formation enthalpies by 0.07 eV per atom and volumes by 3% on average; but in 131 F-rich crystals, r²SCAN+rVV10, mostly without a U, made every volume smaller than the measured one, by 6% on average. Its competing phases and elements may have used any of our builds. Put on one zero, their energies agreed within 0.13 meV per atom in nine of ten, but about one magnetic run in fifty ended in another state."}, "notes": ["The hull is built from a list of measured and predicted phases of these elements, in the same method. Most of those were relaxed by a learned potential and then loosely by DFT, which in a few left the potential's cell as it was.", "In our tests the cohesive energies of 22 transition metals missed by 0.4 eV per atom on average, and a compound carries its elements' errors in proportion.", "A label such as Nb1 counts that element's sites, in the structure's order.", "The formation energy is relative to bcc Nb and F₂ molecules.", "The gap of a halide in r²SCAN+rVV10 is typically 25 to 35% too narrow, by our tests."], "structure": {"cell": {"a": 5.75, "b": 7.323, "c": 9.276}, "sites": [["Nb", "2a", 0, 0.0622, 0], ["Nb", "2b", 0.5, 0.4002, 0.1064], ["F", "2a", 0, 0.0842, 0.6638], ["F", "2a", 0, 0.2871, 0.9076], ["F", "2b", 0.5, 0.3048, 0.9202], ["F", "2b", 0.5, 0.368, 0.3044], ["F", "4c", 0.242, 0.0512, 0.4086], ["F", "4c", 0.2449, 0.2002, 0.1252], ["F", "4c", 0.2646, 0.4322, 0.591]], "relaxed_in": "r²SCAN+rVV10", "before_relaxation": {"source": "a guess, made by putting other elements into another crystal's structure, and relaxing or resizing it with learned potentials", "space_group": "P2_1", "cell": {"a": 5.799, "b": 10.035, "c": 7.686, "beta": 90.54}, "sites": [["Nb", "2a", 0.0156, 0, 0.067], ["Nb", "2a", 0.4795, 0.397, 0.6034], ["F", "2a", 0.0131, 0.0931, 0.2756], ["F", "2a", 0.0184, 0.847, 0.9308], ["F", "2a", 0.2191, 0.5872, 0.046], ["F", "2a", 0.2329, 0.3894, 0.8006], ["F", "2a", 0.2379, 0.4072, 0.4482], ["F", "2a", 0.2554, 0.088, 0.965], ["F", "2a", 0.2606, 0.8885, 0.2071], ["F", "2a", 0.2938, 0.9057, 0.5606], ["F", "2a", 0.479, 0.215, 0.6436], ["F", "2a", 0.4833, 0.5739, 0.6756]]}}, "values": {"formation_energy_eV_per_atom": -3.333, "energy_above_hull_meV_per_atom": 28, "cohesive_energy_eV_per_atom": 5.2, "band_gap_eV": 5.64, "gap_is_direct": false, "least_direct_gap_eV": 5.7, "density_g_per_cm3": 3.2, "volume_Å3_per_atom": 16.28, "magnetic_order": "none", "dimensions_of_bonding": 1, "is_polar": true, "nearest_neighbours_Å": {"Nb–F": 1.83}, "neighbours": {"Nb1": "6 F (2 at 1.83, 2 at 1.86 and 2 at 2.09 Å) [NbF₆ octahedron, uneven bonds, angles 80 to 101°]", "Nb2": "6 F at 1.83 to 2.08 Å [NbF₆ octahedron, uneven bonds, angles 79 to 100°]", "F1, F2, F3, F4, F5 and F7": "1 Nb at 1.83 to 1.86 Å", "F6": "2 Nb at 2.08 and 2.09 Å (140° apart)"}, "shortest_distances_of_other_pairs_Å": {"Nb–Nb": 3.92}, "lowest_mixture_of_other_formulas": [{"formula": "NbF4", "space_group": "I4/mmm", "share_of_atoms": 0.833, "formation_energy_eV_per_atom": -3.25, "structure_is_from": "the Materials Project"}, {"formula": "F2", "space_group": "Cmce", "share_of_atoms": 0.167, "formation_energy_eV_per_atom": -0.092, "structure_is_from": "the Materials Project"}], "energy_above_that_mixture_meV_per_atom": -609}, "measured": ["Measured on NbF5 (monoclinic, C2/m): density 3.54 g/cm³ (single crystal).", "Measured on NbF5 (monoclinic, C2/m): density 3.54 g/cm³ (calculated from X-ray cell).", "Measured on NbF5 (C2/m): formation enthalpy -1814 kJ/mol (at 298 K, by fluorine combustion calorimetry).", "Measured on NbF5 (C2/m): formation enthalpy -3.1331 eV/atom (298 K).", "Measured on NbF5 (C2/m): formation enthalpy -1813.8 kJ/mol (298 K).", "Measured on NbF5 (C2/m): volume 14.72 Å³/atom (diffraction)."], "notes_on_the_results": {"notes": ["DFT reaches this structure both by itself and after a learned potential has taken the relaxation's first steps. No distortion of lower symmetry was looked for, except any that an order of spins or orbitals brings, so the crystal may be unstable against one.", "The crystal's relaxation began in space group P2_1 with 24 atoms in the primitive cell, and ended within 0.03 Å of the higher symmetry of space group Pmc2_1.", "Through its 6 F, each Nb shares corners with 2 Nb (Nb–F–Nb 140°).", "The strongest bonds, judged by their lengths, form chains, and the shortest contact between those is F–F at 2.63 Å.", "The crystal lies 28 meV per atom above another structure of this formula, one from the Materials Project in space group C2/m. That structure has a formation energy of −3.360 eV per atom and 13.3 Å³ per atom, and is listed with 24 atoms in its primitive cell. On its own mesh of k-points, that structure's gap is 5.5 eV in r²SCAN+rVV10.", "No moments survive from a start with parallel spins.", "The band gap is indirect, from the zone-boundary point k = (0.5, 0, 0) to Γ. The least direct gap lies at Γ. Here k is in the reciprocal axes of the conventional cell."]}, "run_times": {"relaxation_and_ground_state": ["The learned potential PET-MAD, first guess at the structure, which DFT may not use (24 atoms): 15 s on 4 vCPUs (AMD EPYC).", "r²SCAN+rVV10 single point, 2 runs (24 atoms, 24 k-points, spin-polarised): 12 s each on 16 vCPUs (AMD EPYC).", "r²SCAN+rVV10 relaxation, 5 runs (24 atoms): from 9 s (24 k-points, 2 steps) to 29 s (24 k-points, 10 steps) on 16 vCPUs (AMD EPYC), summing to 85 s.", "r²SCAN+rVV10 single point with band energies, 2 runs (24 atoms, 24 k-points): 13 s (bands at 26 k-points) and 17 s (bands at 75 k-points) on 16 vCPUs (AMD EPYC).", "Together these used 38 vCPU-minutes."]}}